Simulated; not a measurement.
{"formula": "C12H14FeN2O2S2", "space_group": "P-1", "property": "effective masses", "method": {"name": "r²SCAN+rVV10 without spin–orbit coupling or phonons, as the bare bands' conductivity masses, averaged over each edge's carriers at 300 K", "program": "The DFT code and BoltzTraP2 26.3.1"}, "notes": ["A carrier's mass is the harmonic mean over directions.", "The distance to the next band is the least at one k-point, among the states within 0.1 eV of the edge.", "A density-of-states mass gives the effective density of states at 300 K, and can lie under the conductivity mass where a band isn't parabolic.", "Values are capped at 50 mₑ. A heavier mass is only rough, and the interpolation's noise can make it far too light.", "Coordinates of k are in the reciprocal axes of the conventional cell.", "The remaining notes are on the crystal's structure and ground state.", "In a crystal of molecules, the gap in r²SCAN+rVV10 was typically 35 to 45% narrower than by G₀W₀ in our tests."], "values": {"electron_mass_mₑ": 8.8, "electron_masses_by_direction_mₑ": {"at 7° from b": 5.4, "at 5° from the normal to the bc plane": 7.2, "at 7° from the normal to the ab plane": "over 50"}, "electron_density_of_states_mass_mₑ": 8.9, "effective_density_of_conduction_states_at_300_K_per_cm3": 6.6e+20, "conduction_bottom_at": "zone-boundary point k = (0.5, 0, −0.5)", "distance_to_the_next_conduction_band_eV": 0.01, "hole_mass_mₑ": 15, "hole_masses_by_direction_mₑ": {"at 6° from b": 6.2, "at 30° from [101]": 36, "at 11° from [10−1]": "over 50"}, "hole_density_of_states_mass_mₑ": 11, "effective_density_of_valence_states_at_300_K_per_cm3": 8.6e+20, "valence_top_at": "Γ", "distance_to_the_next_valence_band_eV": 0.0}, "structure": {"cell": {"a": 7.009, "b": 7.359, "c": 13.428, "alpha": 90.08, "beta": 95.41, "gamma": 109.66}, "sites": [["N", "2i", 0.1604, 0.0462, 0.172], ["N", "2i", 0.1783, 0.2672, 0.3351], ["H", "2i", 0.0217, 0.6925, -0.0064], ["H", "2i", -0.0054, 0.5237, 0.2258], ["H", "2i", 0.1011, 0.751, 0.7449], ["H", "2i", 0.0628, 0.467, 0.4], ["H", "2i", 0.1237, 0.9279, 0.656], ["H", "2i", 0.092, 0.1685, 0.4775], ["H", "2i", 0.1194, 0.8887, 0.3776], ["H", "2i", 0.2155, 0.7198, 0.2671], ["H", "2i", 0.2926, 0.9401, 0.4878], ["H", "2i", 0.3181, 0.3592, 0.9457], ["H", "2i", 0.3228, 0.9515, 0.0747], ["H", "2i", 0.3409, 0.1526, 0.8037], ["H", "2i", 0.3294, 0.5494, 0.3929], ["H", "2i", 0.3561, 0.2891, 0.4721], ["Fe", "2i", 0.3928, 0.2652, 0.2412], ["C", "2i", 0.0057, 0.7817, 0.0541], ["C", "2i", 0.0216, 0.9848, 0.7939], ["C", "2i", 0.028, 0.8498, 0.7126], ["C", "2i", 0.1732, 0.928, 0.0983], ["C", "2i", 0.1831, 0.2468, 0.9121], ["C", "2i", 0.155, 0.5634, 0.2544], ["C", "2i", 0.1966, 0.1304, 0.8338], ["C", "2i", 0.1824, 0.4694, 0.3522], ["C", "2i", 0.2197, 0.1848, 0.4328], ["C", "2i", 0.2555, -0.0032, 0.416], ["C", "2i", 0.4119, 0.5539, 0.6905], ["C", "2i", 0.4449, 0.7397, 0.8481], ["O", "2i", 0.2797, 0.4367, 0.6452], ["O", "2i", 0.3379, 0.7408, 0.908], ["S", "2i", 0.2934, 0.4992, 0.1589], ["S", "2i", 0.4719, 0.0418, 0.343]], "relaxed_in": "r²SCAN+rVV10", "starting_structure": "a measured one from the Crystallography Open Database"}, "ground_state": {"method": "r²SCAN+rVV10", "program": "dft", "energy_above_hull_meV_per_atom": 211, "magnetic_order": "none"}, "notes_on_the_results": {"notes": ["Electrons, whose edge lies at the zone-boundary point k = (0.5, 0, −0.5): 5.41 mₑ at 7° from b, 7.23 at 5° from the normal to the bc plane and 55 at 7° from the normal to the ab plane, with a harmonic mean of 8.79. Their density-of-states mass, with all bands and valleys, is 8.87 mₑ. At the edge's own wavevector, the next band lies 0.03 eV higher. Among the states within 0.1 eV of the edge, that vertical distance falls to about 0.01 eV.", "Holes, whose edge lies at Γ: 6.21 mₑ at 6° from b, 36.1 at 30° from [101] and 70 at 11° from [10−1], with a harmonic mean of 14.8. Their density-of-states mass, with all bands and valleys, is 10.5 mₑ. At the edge's own wavevector, the next band lies 0.03 eV lower. Among the states within 0.1 eV of the edge, that vertical distance falls to zero.", "The remaining notes are on the crystal's structure and ground state.", "Its volume ends 6% smaller than in the measured structure from which it began. The calculation leaves out thermal and zero-point expansion."], "on_the_method": {"known_error": "We have no test on crystals of molecules or on bands as narrow as its electrons' and holes', whose masses depend strongly on the functional, and whose real carriers often hop as small polarons."}}, "run_times": {"this_property": ["r²SCAN+rVV10 single point with band energies, 5 runs (66 atoms, 18 k-points): from 17 s (bands at 1 k-point) to 1.8 min (bands at 320 k-points) on 16 vCPUs (Intel Xeon), summing to 5.0 min.", "BoltzTraP2, band interpolation and Boltzmann transport (66 atoms, 8 bands, 311 irreducible k-points): 3 s on 4 vCPUs (AMD EPYC).", "Together these used 81 vCPU-minutes."]}}